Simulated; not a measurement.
{"formula": "BaSn2O3", "space_group": "C2/c", "property": "point defect", "of": {"defect": "Ba on Sn's site"}, "method": {"name": "HSE06 supercell at one k-point, with the atoms held where r²SCAN left them after a search in PBEsol, and corrected for its size", "program": "VASP 6.6.1, with our DFT code for the band gap and the permittivities, and pydefect 0.10.1 for the correction"}, "notes": ["VASP then ran HSE06 on one of the defect's structures and on the perfect cell, with the atoms held. Those are the states that were stable in r²SCAN or might become so, and the hybrid hasn't tested any other charge. The valence-band top is the perfect cell's highest level, moved by r²SCAN's step from its k-point to the true top, and the gap of 1.7 eV is HSE06's by our DFT code. These values leave out spin–orbit coupling, which hardly changes the ground state's gap.", "An electron that might trap itself beside it wasn't sought. Only the nearest neighbours are listed, so longer bonds may be left out.", "The remaining notes are on the crystal's structure and ground state.", "The gap in r²SCAN is typically 20 to 30% too narrow, by our tests."], "values": {"host_band_gap_eV": 1.73, "stable_charges": [0], "transition_levels": []}, "structure": {"cell": {"a": 5.69, "b": 10.822, "c": 8.15, "beta": 90.79}, "sites": [["Ba", "4e", 0, 0.0126, 0.25], ["Sn", "8f", 0.0063, 0.3238, 0.5065], ["O", "4e", 0, 0.6283, 0.25], ["O", "8f", 0.1341, 0.1419, 0.5191]], "relaxed_in": "r²SCAN", "starting_structure": "a calculated one from the Open Quantum Materials Database"}, "ground_state": {"method": "r²SCAN", "program": "our DFT code", "energy_above_hull_meV_per_atom": 83, "magnetic_order": "none"}, "notes_on_the_results": {"notes": ["Charges from +2 to −2 were calculated, in a supercell of 48 atoms whose images lie 10.2 Å apart. There, at one mean-value k-point, away from Γ, VASP relaxed 18 defect structures with PBEsol, and then, with r²SCAN, the best at each charge that the defect held. A relaxation stops, often at its first step in the second functional, once it is predicted to gain under 4 meV more in the first or 8 meV in the second, and that gain is counted. One that runs out of steps may have up to 50 meV left. The size correction (after Kumagai and Oba) uses a static permittivity of 11 to 32 by axis. Of two sites it is on the one that is lowest at a charge of 0, by 0.03 eV in PBEsol. Its other charges were started only there, and on another site its levels may differ.", "The defect is neutral at every Fermi level, with no level found in the gap. No positive state was found to be stable in the gap. No negative state was found to be stable in the gap.", "Counting from the valence-band top, the study from r²SCAN's energies, in the same gap, has no level in the gap.", "At a charge of 0, it has 3 O at 2.50 to 2.59 Å, where Sn had 3 O at 2.05 to 2.10 Å, and lies 0.6 Å off the site.", "The remaining notes are on the crystal's structure and ground state.", "The crystal's relaxation began in space group P-1 with 12 atoms in the primitive cell, and ended within 0.03 Å of the higher symmetry of space group C2/c."], "on_the_method": {"known_error": "This sort of defect wasn't checked systematically, but donors' levels deeper than 0.1 eV were 0.3 eV from measured ones on average, and anion vacancies' 0.5 eV."}}, "run_times": {"this_property": ["Our DFT code, r²SCAN single point (12 atoms, 48 k-points): 12 s on 4 vCPUs (AMD EPYC).", "Our DFT code, r²SCAN single point (12 atoms, 168 k-points): 12 s on 16 vCPUs (AMD EPYC).", "Our DFT code, HSE06 single point with band energies (12 atoms, 75 k-points, bands at 6 k-points): 6.8 min on 16 vCPUs (AMD EPYC).", "Our DFT code, r²SCAN single point with band energies (12 atoms, 80 k-points, bands at 4 k-points): 19 s on 4 vCPUs (AMD EPYC).", "Our DFT code, r²SCAN DFPT Γ-point phonons, permittivity and Born charges with their ground state (12 atoms, 75 k-points, further k-points of its own for the field's response): 69 s on 16 vCPUs (AMD EPYC).", "Our DFT code, r²SCAN DFPT Γ-point phonons with their ground state (12 atoms, 252 k-points): 1.8 min on 16 vCPUs (AMD EPYC).", "pydefect, finite-size charge corrections, 15 runs: 2 to 4 s each on 4 vCPUs (AMD EPYC), summing to 34 s.", "Its runs, timed or not, include those on the perfect crystal, and the semilocal search for the defect's structures."]}}